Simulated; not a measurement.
{"formula": "K2TlIrBr6", "space_group": "R-3", "property": "spin–orbit splittings at the band edges", "method": {"name": "r²SCAN with spin–orbit coupling", "program": "dft", "known_error": "In our tests on 11 semiconductors with no atom heavier than tellurium, r²SCAN's split-off energies were typically 5% under the measured ones (in Carrier and Wei, arXiv:cond-mat/0403409), while its gaps are usually too narrow, and its spin splittings have had only one test against measurement (Sakano et al., arXiv:1205.3005)."}, "notes": ["The bands, and so the gap, were made self-consistent with spin–orbit coupling, with no atom moved.", "The crystal has an inversion, which with time reversal keeps every level twofold, so no band's spins are split.", "Coordinates of k are in the reciprocal axes of the conventional cell.", "The remaining notes are on the crystal's structure and ground state.", "In our tests on compounds of Rh, Ir, Pd, Pt or Au with oxygen or a halogen, the gap in r²SCAN+rVV10 was typically 30 to 50% narrower than HSE06's, which may itself be too wide.", "With spin–orbit coupling a gap in r²SCAN+rVV10 is usually too narrow, so it needn't be nearer the real one than the gap without."], "caution": "Some of these results are doubtful; see the notes after them.", "values": {"r²SCAN_gap_without_the_coupling_eV": 1.76, "r²SCAN_gap_with_the_coupling_eV": 1.51, "valence_top_at": "zone-boundary point k = (0, 0.5, 1)", "conduction_bottom_at": "zone-boundary point k = (0, 0, 1.5)", "valence_spin_splitting_meV": 0, "valence_spin_splitting_coefficient_α_eV_Å": 0, "conduction_spin_splitting_meV": 0, "conduction_spin_splitting_coefficient_α_eV_Å": 0}, "structure": {"cell": {"a": 7.998, "c": 17.374}, "sites": [["K", "6c", 0, 0, 0.2598], ["Tl", "3a", 0, 0, 0], ["Ir", "3b", 0, 0, 0.5], ["Br", "18f", 0.0476, 0.2777, 0.5817]], "relaxed_in": "r²SCAN+rVV10", "starting_structure": "a calculated one from the Alexandria database"}, "ground_state": {"method": "r²SCAN+rVV10", "program": "dft", "energy_above_hull_meV_per_atom": 44, "magnetic_order": "none"}, "notes_on_the_results": {"notes": ["Without the coupling, the valence edge at the zone-boundary point k = (0, 0.5, 1) has three levels within 496 meV. With it, the second pair of levels there lies 486 meV lower than the first, and the third 854 meV lower. The closest fit to one threefold level has a split-off energy of 578 meV, with the reverse of the coupling's sign in p orbitals. That doesn't count as a value, since levels so far apart may be unrelated, and fit by chance.", "Without the coupling, the conduction edge isn't a threefold level that lies clear of the other bands, so it gets no split-off energy."]}, "run_times": {"this_property": ["r²SCAN single point, 2 runs (10 atoms): 5 s (3×3×3 k-mesh) and 10 s (5×5×5 k-mesh) on 4 vCPUs (Intel Xeon).", "r²SCAN single point with band energies, 3 runs (10 atoms, 3×3×3 k-mesh): from 10 s to 12 s (both of those: bands at 48 k-points) on 4 vCPUs (Intel Xeon), summing to 32 s.", "r²SCAN+SOC single point with band energies (10 atoms, 3×3×3 k-mesh, with a search for the band edges over many further k-points): 7 s on 16 vCPUs (Intel Xeon).", "Together these used 5.0 vCPU-minutes."]}}